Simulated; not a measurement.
{"material": "amorphous SiO₂/largely crystalline HfO₂ with an oxide layer of 75% Nb and 25% Sc", "family": "dipole layers between amorphous silica and largely crystalline hafnia", "design": {"dopant": "Sc", "codopant": "Nb", "share": 75}, "added_cations_1e14_per_cm2": {"Nb": 5.44, "Sc": 1.81}, "method": "Learned potentials made this structure. NEP89 quenched the two films, and PET-MAD relaxed them, and then, with every mass set to 25 u, melted the middle of the stack at 5000 K, held it at 3200 K for 4.5 ps, cooled it to 1400 K in 9 ps and then to 100 K, and relaxed it. r²SCAN at 500 eV (PAW, Γ point, dipole correction) then relaxed it for up to 12 steps, towards 0.12 eV/Å. Atoms tagged 0 stayed where the potentials put them, and those tagged 2 moved as one body. The undoped stacks' and crystalline oxides' values were calculated beforehand in the DFT code, with the same PAW files. A threshold shift is the vacuum step of a blank, which is the same stack with a layer of HfO₂, less this stack's.", "check_against_measurements": "This method missed its check: for six elements, differences between mean shifts were 0.32 V off, where 0.25 was allowed and predicting no change gives 0.44. That supports a large change's direction, and not its size. The other quantities are unchecked. No measured shift was compared for Nb. Measured with Sc alone, in other stacks: −0.05 V for a whole film of its oxide, with fixed charge taken out (Adachi et al., ECS Transactions 11(4), 157, 2007).", "limits": "There is no silicon channel, gate metal or fixed charge, and the layer was put at the interface by hand. The potentials have no explicit long-range electrostatics. PET-MAD's energies favour large dipoles more than r²SCAN's do, so it probably exaggerates differences between layers. The slab's free faces can set its gap. The melt's height is fixed by an assumed volume for each oxide, which the added thickness mostly repeats.", "note": "This is one small glass. Its step scatters from glass to glass by 0.6 to 1.2 V, depending on the layer, so only the mean of many is a prediction. A state's shares are as the DFT code divides it among the atoms, and another division would give other shares.", "zero_of_the_shifts": "The blank only adds HfO₂ to HfO₂, which should shift nothing, yet its vacuum step lies 0.26 ± 0.05 V from that of the stack with no layer, for an unknown cause. So the zero of these shifts is unsure by about that much, and those from the blank were mostly more negative than the measured ones. This layer's mean shift is negative from the blank and positive from the stack with no layer, so the calculation doesn't show which way it moves a threshold.", "threshold_shift_of_all_cells_V": {"mean": -0.205, "standard_error": 0.066, "cells": 126, "mean_from_the_stack_with_no_layer": 0.056}, "r2SCAN": {"vacuum_step_hafnia_less_silica_eV": -0.133, "slab_gap_eV": 3.173, "highest_filled_state_shares": {"Si": 0.0, "O": 0.95, "Hf": 0.04, "Sc": 0.0, "Nb": 0.0}, "lowest_empty_state_shares": {"Si": 0.01, "O": 0.33, "Hf": 0.03, "Sc": 0.01, "Nb": 0.62}, "threshold_shift_V": -0.263, "largest_force_left_eV_per_angstrom": 0.113, "dopants": {"Nb": {"effective_coordination_number": 5.11, "oxygen_bond_angstrom": 1.947, "share_of_its_oxygens_on_Si": 0.24, "share_of_its_oxygens_on_Hf": 0.66}, "Sc": {"effective_coordination_number": 4.67, "oxygen_bond_angstrom": 2.072, "share_of_its_oxygens_on_Si": 0.2, "share_of_its_oxygens_on_Hf": 0.6}}, "Si_O_Si_bridges": 42, "oxygens_on_one_Si": 12, "O_O_bonds": 0}, "structure_from_the_learned_potentials": {"cell_angstrom": [10.5, 10.5, 31.0], "elements": "Si O O Si Si Si Si O O Si Si O Si O O O O O O Si O O Si O O O O Si O Si O Si O O O O O O Si O O O Si O Si O Si Si O Si O Si Si O O Si O O O O O O O Si O Si O O O O O O O O O O Hf O O O O O O Hf Hf O Hf Hf Hf Hf O Hf O O Hf Hf Hf O O O O O O Hf Hf O O O O O O O Hf O O Hf O O O O O Hf O Hf O O O O O O O Hf O Hf O Hf Hf O O O Hf O Hf Hf O Sc Nb O O O O O Nb Nb O O Sc Nb O O O O O O O Nb Nb O O O", "tags": "11100111110010101000110110011010100010101011100001110010100110110111010111121121121111111211121121112122112111212211122121112212122112112111221111111111111111111111111111", "positions_angstrom": [[0.225, 9.028, 15.484], [2.466, 6.22, 12.849], [9.018, 4.213, 14.644], [3.596, 3.694, 6.883], [5.059, 10.08, 8.703], [9.714, 5.274, 10.976], [3.526, 6.154, 11.597], [4.7, 0.252, 19.097], [1.362, 1.356, 11.324], [9.718, 0.917, 13.723], [6.963, 6.134, 8.47], [6.933, 4.547, 8.761], [0.552, 10.456, 11.255], [4.485, 0.013, 5.492], [5.794, 2.969, 13.271], [4.47, 0.942, 8.006], [1.697, 9.272, 11.169], [0.477, 1.61, 8.15], [4.698, 9.013, 7.555], [1.615, 8.083, 7.342], [1.086, 4.336, 14.668], [10.362, 5.877, 9.603], [4.222, 6.594, 6.836], [10.496, 4.689, 12.284], [8.836, 3.995, 10.471], [10.227, 4.294, 7.492], [6.672, 10.283, 8.869], [3.333, 9.339, 11.256], [8.158, 1.25, 13.952], [5.058, 1.201, 6.489], [6.076, 10.278, 13.909], [3.952, 9.093, 6.091], [10.072, 10.451, 9.982], [4.401, 7.62, 5.555], [2.312, 8.982, 6.132], [0.42, 6.954, 7.269], [9.466, 8.095, 15.559], [8.428, 6.353, 7.768], [3.004, 3.917, 9.723], [5.656, 6.439, 7.578], [10.055, 10.381, 12.529], [4.059, 3.789, 8.43], [2.831, 1.71, 11.909], [3.432, 2.802, 10.845], [7.54, 3.411, 9.703], [4.502, 2.638, 6.039], [7.608, 0.792, 7.97], [0.862, 3.185, 7.967], [8.03, 2.126, 8.842], [7.338, 6.641, 11.538], [10.351, 0.131, 15.031], [3.171, 2.455, 14.922], [9.959, 5.845, 8.008], [2.048, 3.235, 6.866], [6.686, 7.776, 12.485], [10.395, 0.1, 8.403], [6.822, 6.813, 9.977], [1.39, 3.783, 9.393], [3.802, 5.15, 6.234], [4.209, 9.709, 9.967], [3.588, 0.263, 12.081], [8.996, 0.065, 7.541], [7.396, 6.991, 19.177], [5.926, 4.049, 12.07], [0.916, 9.347, 8.142], [10.292, 3.939, 13.727], [6.347, 3.136, 10.786], [1.284, 8.415, 14.418], [6.688, 1.162, 6.654], [3.017, 5.465, 10.245], [2.917, 7.122, 7.75], [8.945, 6.62, 11.511], [4.136, 2.672, 21.248], [10.281, 5.511, 16.735], [9.6, 2.864, 20.506], [6.792, 0.293, 25.508], [3.049, 1.336, 20.03], [6.264, 0.703, 16.492], [8.722, 6.069, 23.868], [6.633, 2.101, 20.875], [3.852, 8.816, 13.88], [9.986, 4.029, 23.126], [9.169, 1.945, 16.486], [7.928, 0.743, 17.705], [4.068, 4.348, 18.852], [3.475, 3.903, 15.588], [0.677, 9.381, 19.142], [6.09, 6.311, 20.506], [0.247, 2.324, 22.108], [5.32, 5.869, 24.377], [6.13, 6.297, 22.56], [5.609, 2.428, 22.662], [6.694, 8.535, 21.146], [3.633, 9.46, 24.336], [5.9, 10.409, 20.747], [10.324, 5.999, 22.505], [7.659, 7.647, 23.161], [1.697, 3.242, 20.609], [2.185, 7.986, 18.713], [9.791, 7.967, 18.682], [6.704, 4.87, 25.351], [6.641, 3.21, 15.701], [0.424, 7.57, 23.632], [5.552, 9.912, 24.317], [2.487, 6.974, 20.478], [9.11, 7.53, 21.701], [7.466, 2.736, 23.418], [3.547, 7.66, 22.001], [4.612, 5.587, 17.345], [3.946, 0.089, 21.493], [2.044, 2.532, 23.252], [9.624, 9.769, 20.6], [2.796, 0.604, 23.08], [6.118, 7.94, 24.488], [8.988, 4.408, 18.605], [0.378, 4.225, 19.325], [7.352, 2.602, 18.247], [6.438, 0.325, 22.7], [4.678, 4.156, 23.354], [7.271, 5.585, 16.454], [3.566, 6.6, 24.879], [2.946, 4.096, 22.258], [1.189, 8.453, 20.982], [3.723, 7.483, 17.6], [8.601, 9.326, 23.779], [9.945, 0.861, 23.223], [4.495, 1.521, 15.109], [8.957, 2.456, 25.457], [0.596, 5.784, 20.55], [1.893, 5.695, 22.845], [4.513, 1.346, 23.904], [8.408, 3.938, 16.592], [9.875, 0.394, 18.358], [8.234, 0.985, 24.338], [4.5, 7.205, 19.446], [10.3, 9.28, 22.464], [8.359, 4.112, 24.552], [1.486, 0.814, 21.334], [7.476, 0.054, 19.6], [7.769, 4.954, 21.076], [2.516, 7.728, 23.635], [1.511, 9.659, 23.384], [0.548, 1.167, 16.927], [4.247, 0.639, 17.097], [2.771, 2.431, 13.358], [8.256, 7.35, 16.884], [7.724, 3.466, 19.988], [4.657, 5.082, 12.054], [3.671, 5.206, 20.705], [3.794, 2.478, 18.334], [3.844, 7.761, 11.424], [2.169, 5.18, 18.416], [5.841, 8.441, 14.074], [8.271, 8.664, 19.61], [1.969, 0.521, 18.532], [7.07, 5.185, 12.251], [5.457, 4.989, 15.676], [2.846, 7.337, 14.307], [5.954, 4.524, 19.497], [6.768, 8.086, 15.532], [2.421, 6.62, 16.111], [0.888, 3.206, 17.479], [4.09, 9.204, 16.756], [4.72, 6.621, 14.636], [7.764, 9.128, 17.756], [6.404, 1.637, 14.582], [1.426, 4.874, 16.452], [2.338, 1.47, 15.941], [0.913, 9.488, 16.866], [10.456, 2.324, 13.518]]}, "structure_after_r2SCAN": {"cell_angstrom": [10.5, 10.5, 31.0], "elements": "Si O O Si Si Si Si O O Si Si O Si O O O O O O Si O O Si O O O O Si O Si O Si O O O O O O Si O O O Si O Si O Si Si O Si O Si Si O O Si O O O O O O O Si O Si O O O O O O O O O O Hf O O O O O O Hf Hf O Hf Hf Hf Hf O Hf O O Hf Hf Hf O O O O O O Hf Hf O O O O O O O Hf O O Hf O O O O O Hf O Hf O O O O O O O Hf O Hf O Hf Hf O O O Hf O Hf Hf O Sc Nb O O O O O Nb Nb O O Sc Nb O O O O O O O Nb Nb O O O", "tags": "11100111110010101000110110011010100010101011100001110010100110110111010111121121121111111211121121112122112111212211122121112212122112112111221111111111111111111111111111", "positions_angstrom": [[0.409, 9.214, 15.506], [2.524, 6.215, 12.901], [9.156, 4.378, 14.608], [3.596, 3.694, 6.883], [5.059, 10.08, 8.703], [9.757, 5.32, 10.96], [3.542, 6.163, 11.622], [4.887, 0.552, 19.109], [1.417, 1.385, 11.316], [9.841, 1.041, 13.731], [6.963, 6.134, 8.47], [6.933, 4.547, 8.761], [0.587, 10.496, 11.263], [4.485, 0.013, 5.492], [5.886, 3.081, 13.304], [4.47, 0.942, 8.006], [1.72, 9.303, 11.184], [0.477, 1.61, 8.15], [4.698, 9.013, 7.555], [1.615, 8.083, 7.342], [1.228, 4.395, 14.657], [10.397, 5.904, 9.581], [4.222, 6.594, 6.836], [10.591, 4.776, 12.245], [8.875, 4.034, 10.457], [10.227, 4.294, 7.492], [6.672, 10.283, 8.869], [3.354, 9.365, 11.265], [8.294, 1.371, 14.008], [5.058, 1.201, 6.489], [6.209, 10.443, 13.878], [3.952, 9.093, 6.091], [10.102, 10.469, 9.991], [4.401, 7.62, 5.555], [2.312, 8.982, 6.132], [0.42, 6.954, 7.269], [9.625, 8.314, 15.631], [8.428, 6.353, 7.768], [3.005, 3.942, 9.722], [5.656, 6.439, 7.578], [10.109, 10.466, 12.551], [4.059, 3.789, 8.43], [2.889, 1.746, 11.893], [3.469, 2.83, 10.819], [7.573, 3.427, 9.707], [4.502, 2.638, 6.039], [7.608, 0.792, 7.97], [0.862, 3.185, 7.967], [8.03, 2.126, 8.842], [7.388, 6.716, 11.523], [10.538, 0.311, 15.035], [3.324, 2.611, 14.882], [9.959, 5.845, 8.008], [2.048, 3.235, 6.866], [6.776, 7.885, 12.455], [10.395, 0.1, 8.403], [6.842, 6.834, 9.966], [1.39, 3.783, 9.393], [3.802, 5.15, 6.234], [4.22, 9.658, 9.954], [3.648, 0.303, 12.038], [8.996, 0.065, 7.541], [7.597, 7.258, 19.144], [5.994, 4.115, 12.072], [0.916, 9.347, 8.142], [10.424, 4.051, 13.705], [6.409, 3.163, 10.816], [1.431, 8.566, 14.416], [6.688, 1.162, 6.654], [3.009, 5.488, 10.263], [2.917, 7.122, 7.75], [8.995, 6.673, 11.479], [4.29, 2.927, 21.27], [10.471, 5.671, 16.662], [9.751, 3.146, 20.51], [6.956, 0.568, 25.512], [3.204, 1.609, 20.048], [6.426, 0.923, 16.5], [8.886, 6.344, 23.872], [6.812, 2.405, 20.887], [3.991, 8.983, 13.911], [10.15, 4.304, 23.131], [9.342, 2.163, 16.48], [8.097, 0.992, 17.716], [4.236, 4.619, 18.852], [3.648, 4.074, 15.493], [0.866, 9.61, 19.138], [6.309, 6.595, 20.489], [0.402, 2.604, 22.117], [5.484, 6.144, 24.382], [6.302, 6.573, 22.552], [5.768, 2.714, 22.677], [6.843, 8.802, 21.108], [3.797, 9.736, 24.34], [6.075, 10.695, 20.753], [10.483, 6.275, 22.511], [7.823, 7.922, 23.166], [1.842, 3.496, 20.634], [2.357, 8.211, 18.717], [9.954, 8.237, 18.672], [6.869, 5.146, 25.356], [6.813, 3.408, 15.684], [0.589, 7.845, 23.636], [5.716, 10.187, 24.322], [2.66, 7.223, 20.492], [9.262, 7.805, 21.701], [7.63, 3.011, 23.422], [3.726, 7.918, 22.008], [4.751, 5.785, 17.288], [4.122, 0.362, 21.498], [2.208, 2.808, 23.257], [9.802, 10.03, 20.605], [2.961, 0.879, 23.084], [6.282, 8.215, 24.492], [9.166, 4.674, 18.584], [0.55, 4.483, 19.325], [7.526, 2.857, 18.241], [6.602, 0.6, 22.704], [4.842, 4.431, 23.358], [7.425, 5.789, 16.446], [3.73, 6.876, 24.884], [3.104, 4.368, 22.28], [1.356, 8.7, 20.99], [3.859, 7.682, 17.571], [8.765, 9.602, 23.783], [10.109, 1.136, 23.227], [4.636, 1.665, 15.12], [9.121, 2.732, 25.461], [0.76, 6.032, 20.556], [2.057, 5.97, 22.849], [4.677, 1.622, 23.908], [8.581, 4.16, 16.573], [10.037, 0.589, 18.338], [8.398, 1.26, 24.342], [4.665, 7.362, 19.403], [10.468, 9.558, 22.484], [8.523, 4.387, 24.557], [1.653, 1.078, 21.347], [7.666, 0.343, 19.627], [7.948, 5.245, 21.065], [2.68, 8.003, 23.64], [1.675, 9.934, 23.388], [0.709, 1.381, 16.921], [4.368, 0.87, 17.13], [2.885, 2.484, 13.332], [8.333, 7.598, 16.91], [7.884, 3.751, 19.972], [4.704, 5.108, 12.014], [3.773, 5.434, 20.697], [3.942, 2.756, 18.346], [3.845, 7.787, 11.508], [2.321, 5.41, 18.378], [5.964, 8.616, 14.049], [8.456, 8.956, 19.622], [2.157, 0.758, 18.531], [7.116, 5.268, 12.249], [5.632, 5.182, 15.634], [2.985, 7.465, 14.254], [6.13, 4.806, 19.482], [6.855, 8.273, 15.54], [2.584, 6.8, 16.058], [1.058, 3.409, 17.504], [4.263, 9.434, 16.822], [4.853, 6.766, 14.553], [7.886, 9.397, 17.772], [6.546, 1.787, 14.635], [1.607, 5.021, 16.416], [2.487, 1.683, 15.948], [1.123, 9.694, 16.869], [10.563, 2.442, 13.459]]}, "run_times": ["melt and quench of 2 cells with the learned potential PET-MAD, 64 runs (170 atoms): 2,147 to 6,907 s each on 4 vCPUs (AMD EPYC, Intel Xeon).", "r²SCAN relaxation, 126 runs (170 atoms): 148 to 974 s each on 16 vCPUs (AMD EPYC, Intel Xeon).", "HSE06 single point, 4 runs (170 atoms): 543 to 800 s each on 16 vCPUs (AMD EPYC, Intel Xeon)."]}